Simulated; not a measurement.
{"formula": "Ag5Au12Al2", "space_group": "Immm", "property": "electric field gradients and quadrupole couplings", "method": {"name": "r²SCAN", "program": "dft", "known_error": "These runs use's own PAW data, which differ from the ground state's."}, "notes": ["The gradients are for atoms at rest. Vzz is the tensor's principal value of largest size. A coupling is the size of eQVzz/h, for the isotope's tabulated quadrupole moment Q (Stone, IAEA, INDC(NDS)-0833, 2021). A site's number counts its element's sites in the structure's order.", "Spin–orbit coupling is left out, which can move the gradients at and beside Au. In our tests it moved some heavy elements' by next to nothing, and Bi's in Bi₂Se₃ by over half."], "caution": "Some of these results are doubtful; see the notes after them.", "values": {"sites": {"Ag1": {"Vzz_1e21_V_per_m2": null}, "Ag2": {"Vzz_1e21_V_per_m2": 0.69, "asymmetry": 0.75}, "Ag3": {"Vzz_1e21_V_per_m2": -1.59, "asymmetry": 0.53}, "Au1": {"Vzz_1e21_V_per_m2": 6.09, "asymmetry": 0.77, "Vzz_axis": "along c", "isotope": "197Au", "quadrupole_coupling_size_MHz": 80.6, "highest_NQR_line_MHz": 44.1}, "Au2": {"Vzz_1e21_V_per_m2": 3.01, "asymmetry": 0.07, "Vzz_axis": "along b", "isotope": "197Au", "quadrupole_coupling_size_MHz": 39.8, "highest_NQR_line_MHz": 19.9}, "Au3": {"Vzz_1e21_V_per_m2": 2.35, "asymmetry": 0.61, "Vzz_axis": "at 51° to its shortest bond (to Au)", "isotope": "197Au", "quadrupole_coupling_size_MHz": 31.1, "highest_NQR_line_MHz": 16.5}, "Au4": {"Vzz_1e21_V_per_m2": 7.56, "asymmetry": 0.3, "Vzz_axis": "at 61° to its shortest bond (to Al)", "isotope": "197Au", "quadrupole_coupling_size_MHz": 100.0, "highest_NQR_line_MHz": 50.7}, "Al": {"Vzz_1e21_V_per_m2": -0.02}}}, "structure": {"cell": {"a": 4.218, "b": 8.388, "c": 18.737}, "sites": [["Ag", "2a", 0, 0, 0], ["Ag", "4i", 0, 0, 0.1953], ["Ag", "4j", 0.5, 0, 0.2998], ["Au", "4i", 0, 0, 0.4171], ["Au", "4j", 0.5, 0, 0.095], ["Au", "8l", 0, 0.2444, 0.303], ["Au", "8l", 0, 0.2696, 0.0875], ["Al", "4h", 0, 0.253, 0.5]], "relaxed_in": "r²SCAN", "starting_structure": "a calculated one from the Alexandria database"}, "ground_state": {"method": "r²SCAN", "program": "dft", "energy_above_hull_meV_per_atom": 16, "magnetic_order": "none"}, "notes_on_the_results": {"notes": ["In 10²¹ V/m², Vzz comes out as +0.81 (asymmetry 0.85) at Ag1. That isn't given as a value, since it changes much with the k-points.", "At Au1, a coarser mesh of k-points changes the gradient by 7%.", "At Au2, a coarser mesh of k-points changes the gradient by 9%.", "At Au3, a coarser mesh of k-points changes the gradient by 16%.", "By Löwdin's projections in the DFT code, Au1's d orbitals hold 9.71 electrons, and dxy + dx²−y² − (dxz + dyz)/2 − dz² is −0.01, with z along the axis of Vzz; Au2's d orbitals hold 9.74 electrons, and dxy + dx²−y² − (dxz + dyz)/2 − dz² is +0.03, with z along the axis of Vzz; Au4's d orbitals hold 9.72 electrons, and dxy + dx²−y² − (dxz + dyz)/2 − dz² is −0.03, with z along the axis of Vzz. These counts move charge from anions to cations, so they compare only between sites with like neighbours, and to about 0.03 electron. A positive imbalance makes Vzz more positive, but uneven p orbitals, which aren't counted, often outweigh it.", "The gradient at Au1, Au2, Au3 and Au4 is less sure than the known error says. Those of linear gold(I) were 11 to 38% too small, and those of square-planar gold(III) up to 1.9 mm/s off, most of all where the measured one is near zero.", "At Ag2, Ag3 and Al, a coarser mesh of k-points may change the gradient by up to a quarter, or by 0.04 × 10²¹ V/m² where it is small.", "At Al the asymmetry comes out as 0.01, and 27Al's coupling and highest NQR line as 0.061 and 0.018 MHz. Only Vzz is given as a value, and it shows only that the gradient is near zero, since in a metal so small a one may be mostly the k-mesh's noise.", "Where the asymmetry is near 1, Vzz's sign and axis say little."]}, "run_times": {"this_property": ["r²SCAN single point with electric field gradients (19 atoms, 648 k-points): 48 s on 16 vCPUs (Intel Xeon).", "r²SCAN single point with electric field gradients on a coarser k-mesh as a check (19 atoms, 288 k-points): 3.4 min on 4 vCPUs (Intel Xeon).", "r²SCAN single point (19 atoms, 288 k-points): 35 s on 16 vCPUs (Intel Xeon).", "Together these used 36 vCPU-minutes."]}}